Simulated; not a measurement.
{"formula": "Mg3Zn2As4", "space_group": "C2/m", "property": "electric field gradients and quadrupole couplings", "method": {"name": "r²SCAN", "program": "dft", "known_error": "In our tests on 74 crystals, 83 quadrupole couplings of various elements lay typically 10% from the measured ones, and within 25% four times in five, though small ones can be far off."}, "notes": ["The gradients are for atoms at rest. Vzz is the tensor's principal value of largest size. A coupling is the size of eQVzz/h, for the isotope's tabulated quadrupole moment Q (Stone, IAEA, INDC(NDS)-0833, 2021). A site's number counts its element's sites in the structure's order."], "caution": "Some of these results are doubtful; see the notes after them.", "values": {"sites": {"Mg1": {"Vzz_1e21_V_per_m2": -1.4, "asymmetry": 0.66, "isotope": "25Mg", "quadrupole_coupling_size_MHz": 6.73, "highest_NQR_line_MHz": 1.88}, "Mg2": {"Vzz_1e21_V_per_m2": 1.05, "asymmetry": 0.08, "isotope": "25Mg", "quadrupole_coupling_size_MHz": 5.04, "highest_NQR_line_MHz": 1.51}, "Zn": {"Vzz_1e21_V_per_m2": -2.58, "asymmetry": 0.5, "isotope": "67Zn", "quadrupole_coupling_size_MHz": 7.62, "highest_NQR_line_MHz": 2.19}, "As1": {"Vzz_1e21_V_per_m2": -3.67, "asymmetry": 0.86, "Vzz_axis": "at 54° to its shortest bond (to Zn)", "isotope": "75As", "quadrupole_coupling_size_MHz": 27.6, "highest_NQR_line_MHz": 15.4}, "As2": {"Vzz_1e21_V_per_m2": 26.5, "asymmetry": 0.18, "Vzz_axis": "towards a neighbouring As", "isotope": "75As", "quadrupole_coupling_size_MHz": 199, "highest_NQR_line_MHz": 100}}}, "structure": {"cell": {"a": 14.617, "b": 4.031, "c": 6.828, "beta": 116.83}, "sites": [["Mg", "2a", 0, 0, 0], ["Mg", "4i", 0.1569, 0, 0.7909], ["Zn", "4i", 0.3369, 0, 0.6295], ["As", "4i", 0.2128, 0, 0.2185], ["As", "4i", 0.4825, 0, 0.301]], "relaxed_in": "r²SCAN", "starting_structure": "a guess, made by putting other elements into another crystal's structure, and relaxing or resizing it with learned potentials"}, "ground_state": {"method": "r²SCAN", "program": "dft", "energy_above_hull_meV_per_atom": 113, "magnetic_order": "none"}, "notes_on_the_results": {"notes": ["By Löwdin's projections, As1's p orbital along the axis of Vzz holds 1.65 electrons, and the two across it 1.61 each on average; As2's p orbital along the axis of Vzz holds 1.09 electrons, and the two across it 1.62 each on average. These counts move charge from anions to cations, so they compare only between sites with like neighbours, and to about 0.03 electron. In our tests such counts followed large changes of a gradient, but not always those of about 10%.", "At Mg1, Mg2 and Zn, a coarser mesh of k-points may change the gradient by up to a quarter, or by 0.04 × 10²¹ V/m² where it is small.", "Where the asymmetry is near 1, Vzz's sign and axis say little."]}, "run_times": {"this_property": ["r²SCAN single point with electric field gradients, 2 runs (9 atoms): 25 s (1,080 k-points) and 52 s (2,304 k-points) on 16 vCPUs (Intel Xeon).", "r²SCAN single point (9 atoms, 480 k-points): 18 s on 16 vCPUs (Intel Xeon).", "Together these used 25 vCPU-minutes."]}}